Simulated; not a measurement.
{"formula": "LiCo(PO4)F", "space_group": "P-1", "property": "refractive index and optical absorption", "method": {"name": "r²SCAN+U by independent particles, moved to HSE06's gap, without excitons, local fields, phonons or spin–orbit coupling", "program": "dft", "known_error": "We have no test on magnets, and in our tests on 54 other crystals with direct gaps over 1.2 eV, it missed the refractive index measured below the gap by 3% on average."}, "notes": ["In a magnet one shift for all transitions is crude, and those within an ion's own shell, which colour many such crystals, are missing.", "The onsets share the error of HSE06's gap. In our tests on 44 magnetic insulators of 3d metals, HSE06 missed the measured gap, mostly an edge of absorption, by 0.7 eV on average, and was usually too wide.", "The remaining notes are on the crystal's structure and ground state.", "In our tests on oxides, the gap in r²SCAN with a U missed measured ones by 0.5 eV on average, and was about as often too wide as too narrow.", "r²SCAN+U can choose the wrong magnetic order, or give one to a crystal that really has none."], "values": {"refractive_index_at_long_wavelengths": 1.88, "electronic_permittivity": 3.52, "refractive_index_at_589_nm": 2.01, "refractive_index_at_589_nm_by_polarisation": {"at 53° from c": 1.76, "at 8° from b": 2.05, "at 35° from a": 2.2}, "birefringence_at_long_wavelengths": 0.283, "birefringence_at_589_nm": 0.438, "abbe_number": 6.2, "onset_of_direct_absorption_at_1_per_μm_eV": 2.93, "onset_above_band_gap_eV": 0.05, "onset_of_direct_absorption_at_10_per_μm_eV": 3.06, "direct_absorption_at_589_nm_per_μm": 0, "efficiency_of_an_ideal_solar_cell_0.5_μm_thick_by_direct_absorption_percent": 5.4}, "structure": {"cell": {"a": 5.099, "b": 5.276, "c": 7.27, "alpha": 110.36, "beta": 105.13, "gamma": 98.62}, "sites": [["Li", "2i", 0.0709, 0.4315, 0.8083], ["Co", "1a", 0, 0, 0], ["Co", "1h", 0.5, 0.5, 0.5], ["P", "2i", 0.4471, 0.1242, 0.7668], ["O", "2i", 0.2324, 0.767, 0.1131], ["O", "2i", 0.2921, 0.1522, 0.9271], ["O", "2i", 0.341, 0.3128, 0.6614], ["O", "2i", 0.3693, 0.8187, 0.6115], ["F", "2i", 0.132, 0.3312, 0.2688]], "relaxed_in": "r²SCAN+U (U = 2.3 eV on Co)", "starting_structure": "a calculated one from the Materials Project"}, "ground_state": {"method": "r²SCAN+U", "program": "dft", "energy_above_hull_meV_per_atom": 18, "magnetic_order": "antiferromagnetic", "kind_of_order_is_decided_in_this_method": false}, "notes_on_the_results": {"notes": ["Every transition is moved up by 1.30 eV, which makes the least direct gap 2.90 eV, as in HSE06. That is also its band gap, to within 0.02 eV.", "The transition across r²SCAN+U's least direct gap is weak: its Kane energy 2|p|²/m is 0.04 eV, as a mean over polarisations. No transition at that point up to 3.0 eV higher has a mean Kane energy of 1 eV.", "The polarisations' onsets lie close together: their spread, from where one reaches 1 per μm to where all do, is 0.07 eV.", "Up to 10 eV, the mean ε₂, smoothed by 0.1 eV, has peaks of 4.3 at 3.3 eV, 1.8 at 5.8 eV and 0.53 at 8.6 eV.", "Sunlight (AM1.5G) offers 2.5 mA/cm² above the band gap of 2.88 eV, of which a film 500 nm thick on a mirror, with no reflection at its front, absorbs 2.3. With only the radiative loss of a perfect absorber with that gap, a film's efficiency would be 5.4%."]}, "run_times": {"this_property": ["HSE06 single point with band energies (32 atoms, 3×3×3 k-mesh, bands at 11 k-points, spin-polarised): 77 s on 16 vCPUs (Intel Xeon).", "r²SCAN+U single point with independent-particle optics (32 atoms, 120 k-points, 60-point k-mesh for the optics, 213 bands, k·p interpolation between the k-points, spin-polarised): 54 s on 16 vCPUs (AMD EPYC).", "r²SCAN+U single point with independent-particle optics (32 atoms, 120 k-points, 1 k-point for the optics, 63 empty bands, spin-polarised): 55 s on 16 vCPUs (AMD EPYC).", "Together these used 50 vCPU-minutes."]}}